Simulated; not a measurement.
{"formula": "Zr5Ir2Bi2", "space_group": "Cmce", "property": "optical response and colour of a metal", "method": {"name": "r²SCAN", "program": "dft", "known_error": "In our tests on 21 metals, its reflectance near 633 nm missed the measured one by 4 percentage points in the median, but by 19 to 28 in copper, TiN and AuAl₂, and in an earlier test by 38 in VN."}, "notes": ["The spectrum is that of independent particles, without local fields or spin–orbit coupling. The free electrons' damping isn't calculated, but taken as 0.1 eV. The transitions between bands are smeared by 0.1 eV, and their lifetimes, which would smooth peaks and dips, are left out.", "A reflectance is a flat surface's at normal incidence, and the colour is that of its mirror reflection in daylight. They and ε are means over polarisations. The film is free-standing and has that mean ε, and the sunlight is AM1.5G. The sphere is far smaller than the wavelength, and a value for a range is a mean over photon energy. The dip is the lowest clear local minimum from 390 to 750 nm, and its place is only rough.", "The lowest plasmon is taken as the first energy at which ε₁ rises through zero with an ε₂ under 2, or under 5 if that zero is sharp. The strongest peak of energy loss can lie far higher. Over 8 eV ε₁ often grazes zero, so the plasmon can be many eV wide, and another zero could have counted. Its energy hasn't been tested against measurement."], "structure": {"cell": {"a": 14.762, "b": 7.434, "c": 7.559}, "sites": [["Zr", "4a", 0, 0, 0], ["Zr", "16g", 0.1134, 0.1575, 0.3365], ["Ir", "8f", 0, 0.1402, 0.6297], ["Bi", "8d", 0.2089, 0, 0]], "relaxed_in": "r²SCAN", "starting_structure": "a guess, made by putting other elements into another crystal's structure, and relaxing or resizing it with learned potentials"}, "values": {"unscreened_plasma_energy_of_free_electrons_eV": 2.31, "least_unscreened_plasma_energy_over_polarisations_eV": 1.86, "polarisation_of_plasmon_and_onset": "along b", "lowest_plasmon_eV": 16.08, "interband_onset_eV": null, "reflectance_percent": {"450 nm": 45, "550 nm": 45, "633 nm": 48, "650 nm": 49}, "permittivity_at_633_nm": {"ε1": 6.0, "ε2": 18}, "dip_in_reflectance": {"wavelength_nm": 540, "reflectance_percent": 45}, "interband_ε2": {"0.5 eV": 46, "0.75 eV": 36, "1 eV": 35, "1.25 eV": 25, "1.5 eV": 23, "2 eV": 18, "3 eV": 18, "5 eV": 12}, "colour_CIELAB": {"L*": 74, "a*": 2, "b*": 1, "C*": 2}, "sunlight_absorbed_by_an_opaque_piece_percent": 48, "daylight_through_a_10_nm_film_percent": 26, "width_of_hyperbolic_range_eV": 0.0, "absorption_of_a_small_sphere_in_water_um2_per_um3": {"400 to 700 nm": 11, "700 to 1350 nm": 5.0}, "mean_interband_ε2_from_800_to_2500_nm": 31}, "ground_state": {"method": "r²SCAN", "program": "dft", "energy_above_hull_meV_per_atom": 0, "magnetic_order": "none"}, "notes_on_the_results": {"notes": ["The free electrons' plasma energy is 2.31 eV (1.9 along a, 2.6 along b and 2.5 along c). The plasmon is given for light polarised along b, where the crystal conducts best. That polarisation's ε₁ first rises through zero at 0.59 eV, but with an ε₂ of 44 that is too damped to count as a plasmon. The lowest zero that is sharp, or has little loss, is the plasmon at 16.08 eV.", "For light polarised along b, the ε₂ of the transitions between bands is already over 1 at 0.3 eV, the lowest energy that is looked at, so no onset is given. A clear window, in which it stays under 1 just above the plasmon, is looked for only where the plasmon lies under 5 eV.", "At 633 nm, depending on the polarisation, it reflects 48% along a, 50% along b and 47% along c, a contrast of 2 points by the unrounded values.", "The absorption of a small sphere of it in water has no strong, clear peak between 0.5 and 5 eV, but rises to 44 μm² per μm³ by 5 eV. The sphere's plasmon needs ε₁ near −3.5 and a small ε₂.", "From 3.53 eV to 4.10 eV, ε₁ is negative for one polarisation and positive for another, and that is the widest of several such stretches. But to count as hyperbolic it has to be larger in size than ε₂ in both, and no such range is 0.05 eV wide. Within that stretch it comes nearest at 3.72 eV, where ε is 4.3 + 20i along a, −2.0 + 16i along b and 0.44 + 17i along c."]}, "run_times": {"this_property": ["r²SCAN single point with independent-particle optics (18 atoms, 144 k-points, 36-point k-mesh for the optics, 312 bands, k·p interpolation between the k-points): 44 s on 16 vCPUs (AMD EPYC)."]}}